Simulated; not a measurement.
{"formula": "CaSc3S4", "space_group": "Cmmm", "property": "Bader charges", "method": {"name": "r²SCAN, with Bader's analysis of the density", "program": "our DFT code", "known_error": "In our tests on over 100 crystals, our DFT code's and VASP's mean charges of an element differed by 0.01 e in the median, and by about 0.3 e at most, in perchlorates, where our DFT code's match a calculation with all the electrons."}, "notes": ["A Bader charge is not an oxidation state: in a salt it's usually smaller, and in an alloy it also counts how the atoms share the space.", "Our own script averages the atoms' charges, and gives any maximum of the density on a bond between two like atoms of a non-metal or metalloid to those atoms.", "Electrons between the atoms, as in an electride, count as an atom's unless the density has a maximum there."], "structure": {"cell": {"a": 7.538, "b": 10.627, "c": 3.743}, "sites": [["Ca", "2a", 0, 0, 0], ["Sc", "2b", 0.5, 0, 0], ["Sc", "4f", 0.25, 0.25, 0.5], ["S", "4h", 0.2615, 0, 0.5], ["S", "4i", 0, 0.2555, 0]], "relaxed_in": "r²SCAN", "starting_structure": "a calculated one from the Alexandria database"}, "values": {"mean_charges_e": {"Ca": 1.41, "Sc": 1.65, "S": -1.59}, "mean_basin_volumes_Å3": {"Ca": 12.1, "Sc": 11.1, "S": 26.2}}, "ground_state": {"method": "r²SCAN", "program": "our DFT code", "energy_above_hull_meV_per_atom": 52, "magnetic_order": "none"}, "run_times": {"this_property": ["Our DFT code, r²SCAN single point with Bader charges (8 atoms, 600 k-points): 21 s on 4 vCPUs (AMD EPYC)."]}}